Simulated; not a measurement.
{"series": "GaSe-type AlSe on one layer, parallel, on a common lattice", "what_changes": "the lower layer", "about": "These values are gathered from the members' own records, and the series may have further members that aren't given here. A pair of members is compared in the methods that have both. The methods disagree on it if two put it in opposite orders, each by more than any stated margin, and it's otherwise too close to tell if one is within that margin. Signs are counted likewise. A percentage is null where the mean size is within the margin. Agreement between methods doesn't show that they're right.", "quantities": [{"quantity": "the size of the change in the potential's step between the two hollow stackings, in mV", "methods_and_checks": ["Plane-wave PAW DFT in VASP, for free-standing layers with static nuclei, each in its method's own structure. Any values in HSE06 or the RPA are instead single points on the r²SCAN+rVV10 structures. Each layer's type of structure is assumed, and it may never have been made in that form. r²SCAN+rVV10's steps are 10% off measured ones in bilayers and 20% in thicker stacks, for BN and dichalcogenides. It puts MoS₂'s above those of WS₂, MoSe₂ and WSe₂, where the one study of all four puts it lowest. Barriers, binding energies and gaps weren't checked against measurements, and the one wall's width that was is 51% too large. "], "members": [{"member": "GaSe", "r²SCAN+rVV10": 14.9, "LDA": 31.5, "HSE06-D3(BJ)": 13.0}, {"member": "GaSe-type AlSe", "r²SCAN+rVV10": 3.9, "LDA": 2.8, "HSE06-D3(BJ)": 3.2}, {"member": "HfSe₂", "r²SCAN+rVV10": 59.9, "LDA": 98.0, "HSE06-D3(BJ)": 48.2}, {"member": "PtSe₂", "r²SCAN+rVV10": 90.7, "LDA": 150.5, "HSE06-D3(BJ)": 82.7}, {"member": "SnS₂", "r²SCAN+rVV10": 5.2, "LDA": 24.9, "HSE06-D3(BJ)": 3.8}, {"member": "ZrS₂", "r²SCAN+rVV10": 25.8, "LDA": 49.2, "HSE06-D3(BJ)": 13.0}], "agreement": {"margin": 1.0, "all methods": {"on_each_member's_sign": {"agree": 6, "disagree": 0}, "on_each_pair's_order": {"agree": 13, "disagree": 0, "too_close_to_tell": 2}}, "LDA against r²SCAN+rVV10": {"on_each_member's_sign": {"agree": 6, "disagree": 0}, "on_each_pair's_order": {"agree": 15, "disagree": 0}, "mean_difference": 26.1, "mean_absolute_difference_as_percent_of_the_mean_size": 79.2, "mean_absolute_difference_in_changes_between_members_as_percent_of_their_mean_size": 61.2}, "HSE06-D3(BJ) against r²SCAN+rVV10": {"on_each_member's_sign": {"agree": 6, "disagree": 0}, "on_each_pair's_order": {"agree": 13, "disagree": 0, "too_close_to_tell": 2}, "mean_difference": -6.08, "mean_absolute_difference_as_percent_of_the_mean_size": 18.2, "mean_absolute_difference_in_changes_between_members_as_percent_of_their_mean_size": 16.0}}}, {"quantity": "the barrier to sliding out of the lower hollow, in meV per cell"}, {"quantity": "the binding energy, in meV/Å²"}, {"quantity": "the spacing in the lower hollow, in Å", "methods_and_checks": ["Plane-wave PAW DFT in VASP, for free-standing layers with static nuclei, each in its method's own structure. Any values in HSE06 or the RPA are instead single points on the r²SCAN+rVV10 structures. Each layer's type of structure is assumed, and it may never have been made in that form. r²SCAN+rVV10's steps are 10% off measured ones in bilayers and 20% in thicker stacks, for BN and dichalcogenides. It puts MoS₂'s above those of WS₂, MoSe₂ and WSe₂, where the one study of all four puts it lowest. Barriers, binding energies and gaps weren't checked against measurements, and the one wall's width that was is 51% too large. "], "members": [{"member": "GaSe", "r²SCAN+rVV10": 3.342, "LDA": 3.136}, {"member": "GaSe-type AlSe", "r²SCAN+rVV10": 3.376, "LDA": 3.174}, {"member": "HfSe₂", "r²SCAN+rVV10": 3.23, "LDA": 2.976}, {"member": "PtSe₂", "r²SCAN+rVV10": 3.278, "LDA": 2.909}, {"member": "SnS₂", "r²SCAN+rVV10": 3.219, "LDA": 2.937}, {"member": "ZrS₂", "r²SCAN+rVV10": 3.145, "LDA": 2.912}], "agreement": {"margin": 0.005, "all methods": {"on_each_member's_sign": {"agree": 6, "disagree": 0}, "on_each_pair's_order": {"agree": 12, "disagree": 2, "too_close_to_tell": 1}}, "LDA against r²SCAN+rVV10": {"on_each_member's_sign": {"agree": 6, "disagree": 0}, "on_each_pair's_order": {"agree": 12, "disagree": 2, "too_close_to_tell": 1}, "mean_difference": -0.258, "mean_absolute_difference_as_percent_of_the_mean_size": 7.9, "mean_absolute_difference_in_changes_between_members_as_percent_of_their_mean_size": 69.0}}}, {"quantity": "the gap in the hollow that is lower in r²SCAN+rVV10, in eV", "methods_and_checks": ["Plane-wave PAW DFT in VASP, for free-standing layers with static nuclei, each in its method's own structure. Any values in HSE06 or the RPA are instead single points on the r²SCAN+rVV10 structures. Each layer's type of structure is assumed, and it may never have been made in that form. r²SCAN+rVV10's steps are 10% off measured ones in bilayers and 20% in thicker stacks, for BN and dichalcogenides. It puts MoS₂'s above those of WS₂, MoSe₂ and WSe₂, where the one study of all four puts it lowest. Barriers, binding energies and gaps weren't checked against measurements, and the one wall's width that was is 51% too large. "], "members": [{"member": "GaSe", "r²SCAN+rVV10": 1.903, "LDA": 1.453, "HSE06": 2.29}, {"member": "GaSe-type AlSe", "r²SCAN+rVV10": 1.939, "LDA": 1.539, "HSE06": 2.327}, {"member": "HfSe₂", "r²SCAN+rVV10": 0.919, "LDA": 0.326, "HSE06": 1.266}, {"member": "PtSe₂", "r²SCAN+rVV10": 1.422, "LDA": 1.172, "HSE06": 1.847}, {"member": "SnS₂", "r²SCAN+rVV10": 0.891, "LDA": 0.651, "HSE06": 1.375}, {"member": "ZrS₂", "r²SCAN+rVV10": 0.883, "LDA": 0.635, "HSE06": 1.319}]}]}